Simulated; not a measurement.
{"formula": "Cs4Ca3F10", "space_group": "I4/mmm", "property": "relaxed structure and formation energy", "method": {"name": "r²SCAN", "program": "dft", "known_error": "On oxides and halides in our tests, it missed measured formation enthalpies by 0.07 eV per atom and volumes by 1% on average. Its competing phases and elements may have used any of our builds. Put on one zero, their energies agreed within 0.13 meV per atom in nine of ten, but about one magnetic run in fifty ended in another state."}, "notes": ["A learned potential took the relaxation's first steps, and DFT finished it. No distortion of lower symmetry was looked for, except any that an order of spins or orbitals brings, so the crystal may be unstable against one.", "The hull is built from a list of measured and predicted phases of these elements, in the same method. Most of those were relaxed by a learned potential and then loosely by DFT, which in a few left the potential's cell as it was.", "A label such as Cs1 counts that element's sites, in the structure's order.", "The formation energy is relative to bcc Cs, fcc Ca and F₂ molecules.", "Our list of phases has no other structure of this formula, so none was compared.", "The gap of a halide in r²SCAN is typically 25 to 35% too narrow, by our tests."], "structure": {"cell": {"a": 4.508, "c": 32.918}, "sites": [["Cs", "4e", 0, 0, 0.2957], ["Cs", "4e", 0, 0, 0.4315], ["Ca", "2a", 0, 0, 0], ["Ca", "4e", 0, 0, 0.1377], ["F", "4c", 0, 0.5, 0], ["F", "4e", 0, 0, 0.0687], ["F", "4e", 0, 0, 0.2056], ["F", "8g", 0, 0.5, 0.1374]], "relaxed_in": "r²SCAN", "before_relaxation": {"source": "a calculated one from the Alexandria database", "space_group": "I4/mmm", "cell": {"a": 4.571, "c": 33.354}, "sites": [["Cs", "4e", 0, 0, 0.2963], ["Cs", "4e", 0, 0, 0.432], ["Ca", "2a", 0, 0, 0], ["Ca", "4e", 0, 0, 0.1371], ["F", "4c", 0, 0.5, 0], ["F", "4e", 0, 0, 0.0688], ["F", "4e", 0, 0, 0.2059], ["F", "8g", 0, 0.5, 0.1383]]}}, "values": {"formation_energy_eV_per_atom": -3.638, "energy_above_hull_meV_per_atom": 0, "cohesive_energy_eV_per_atom": 4.68, "band_gap_eV": 7.24, "gap_is_direct": false, "least_direct_gap_eV": 7.34, "density_g_per_cm3": 4.18, "volume_Å3_per_atom": 19.68, "magnetic_order": "none", "dimensions_of_bonding": 3, "is_polar": false, "nearest_neighbours_Å": {"Ca–F": 2.24, "Cs–F": 2.97}, "neighbours": {"Cs1": "9 F (1 at 2.97, 4 at 3.15 and 4 at 3.19 Å)", "Cs2": "12 F (8 at 3.19 and 4 at 3.20 Å) [CsF₁₂ cuboctahedron]", "Ca1 and Ca2": "6 F at 2.24 to 2.27 Å [CaF₆ octahedron]", "F1, F2 and F4": "2 Ca at 2.25 to 2.27 Å (180° apart) and 4 Cs at 3.15 to 3.20 Å", "F3": "1 Ca at 2.24 Å and 5 Cs (1 at 2.97 and 4 at 3.19 Å)"}, "shortest_distances_of_other_pairs_Å": {"Cs–Ca": 3.87}, "lowest_mixture_of_other_formulas": [{"formula": "Cs3Ca2F7", "space_group": "I4/mmm", "share_of_atoms": 0.706, "formation_energy_eV_per_atom": -3.596, "structure_is_from": "OQMD"}, {"formula": "CsCaF3", "space_group": "Pm-3m", "share_of_atoms": 0.294, "formation_energy_eV_per_atom": -3.74, "structure_is_from": "the Materials Project"}], "energy_above_that_mixture_meV_per_atom": 0}, "notes_on_the_results": {"notes": ["Through its 6 F, Ca1 shares corners with 6 Ca (Ca–F–Ca 180°). Through its 6 F, Ca2 shares corners with 5 Ca (Ca–F–Ca 180°). That count leaves out Cs.", "The relaxed crystal is itself among the listed phases, one from Alexandria.", "No moments survive from a start with parallel spins.", "The band gap is indirect, from the zone-boundary point k = (0.5, 0.5, 0) to Γ. The least direct gap lies at Γ. Here k is in the reciprocal axes of the conventional cell."]}, "run_times": {"relaxation_and_ground_state": ["The learned potential PET-MAD, first guess at the structure, which DFT may not use (17 atoms): 12 s on 4 vCPUs (Intel Xeon).", "r²SCAN single point, 2 runs (17 atoms): 8 s (25 k-points, spin-polarised) and 15 s (128 k-points) on 4 vCPUs (Intel Xeon).", "r²SCAN relaxation (17 atoms, 25 k-points, 4 steps): 10 s on 4 vCPUs (AMD EPYC).", "r²SCAN single point with band energies, 2 runs (17 atoms, 25 k-points): 17 s (bands at 14 k-points) and 20 s (bands at 49 k-points) on 4 vCPUs (Intel Xeon).", "Together these used 5.5 vCPU-minutes."]}}